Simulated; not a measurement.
{"formula": "CaYPdZn", "space_group": "Amm2", "property": "orbital make-up of the electronic states", "method": {"name": "r²SCAN, with Löwdin's projections of the states", "program": "our DFT code", "known_error": "In our tests on 61 crystals, our DFT code and VASP agreed within 0.05 eV on a centre and 1 point on a share nine times in ten, but another choice of orbitals often changes a share by 10 to 60% of itself, and typically moves a centre by 0.1 eV, or by 0.3 for an early metal's d and 0.7 for a metal's p."}, "notes": ["Our DFT code projects the states on free atoms' orbitals, made orthogonal by Löwdin's method, and our own script averages over energy, so counts and shares are approximate.", "A shell's centre is the mean energy of the middle 80% of its filled states, over all its element's atoms, and its marks are the means around their 10% and 90% points. Its count includes its share of the bonds, so a formally empty shell has one too.", "In our tests against measurement (in arXiv:1505.05245 and arXiv:2007.11150), r²SCAN put the d states of Zn and Cd 1.6 to 3.2 eV too high.", "Energies are from the Fermi level, and states are counted down to −12 eV, or −17 for Y 4d and Zn 3d. A shell may have gaps between its marks, so its centre is a mean and needn't be a level. Weight in a distant band can pull a mark far out, and the centre too.", "Densities of states are of both spins, and are converged to about 5%, except beside narrow peaks and in dips. Those at the Fermi level are averaged over about 0.1 eV, so beside a steep edge they take in its tail.", "The rest of the states lies in shells that aren't named, such as most elements' outer s, or in no orbital, as between the atoms. Most metals' empty p shells aren't projected on, so their neighbours' counts and shares take in part of that weight.", "The empty d shell of Ca is projected on for the shares, and not for the counts.", "The d shells of Ca and Y are wide enough to take in part of the neighbours' states, so their weight in the filled states and at the Fermi level can be too high."], "values": {"filled_shells": {"Y 4d": {"electrons_per_atom": 2.1, "centre_eV": -1.87, "lower_mark_eV": -4.3, "upper_mark_eV": -0.2}, "Pd 4d": {"electrons_per_atom": 9.5, "centre_eV": -3.35, "lower_mark_eV": -3.9, "upper_mark_eV": -2.7}, "Zn 3d": {"electrons_per_atom": 10.0, "centre_eV": -7.47, "lower_mark_eV": -7.5, "upper_mark_eV": -7.4}}, "states_at_the_fermi_level_per_eV_per_atom": 0.65, "mean_states_per_eV_per_atom_in_ranges_from_the_fermi_level": {"−1.5 to 0 eV": 0.47, "−0.3 to 0 eV": 0.56, "0 to 0.3 eV": 0.78, "0 to 1.5 eV": 0.9}, "shares_at_the_fermi_level_percent": {"Y 4d": 39, "Ca 3d": 19, "Pd 4d": 4, "the rest": 38}, "states_at_the_fermi_level_per_eV_per_atom_of_its_element": {"Ca 3d": 0.5, "Y 4d": 1.01, "Pd 4d": 0.092, "Zn 3d": 0.008}}, "structure": {"cell": {"a": 4.268, "b": 3.933, "c": 11.28}, "sites": [["Ca", "2a", 0, 0, 0], ["Y", "2b", 0.5, 0, 0.2855], ["Pd", "2a", 0, 0, 0.7203], ["Zn", "2b", 0.5, 0, 0.5774]], "relaxed_in": "r²SCAN", "starting_structure": "a calculated one from the Alexandria database"}, "ground_state": {"method": "r²SCAN", "program": "our DFT code", "energy_above_hull_meV_per_atom": 48, "magnetic_order": "none"}, "notes_on_the_results": {"notes": ["Within 1.5 eV of the Fermi level the density of states, per eV and atom and averaged over about 0.1 eV, is highest (1.12) at +1.10 eV. Within 1.5 eV of the Fermi level it is lowest (0.16) at the lower end of that range."]}, "run_times": {"this_property": ["Our DFT code, r²SCAN single point with density of states, 2 runs (4 atoms, 800 k-points, 4,860-point k-mesh for the density of states): 25 s each on 16 vCPUs (AMD EPYC).", "Of these, the runs added for the analysis of the shells (methods run: r²SCAN) used 6.7 vCPU-minutes.", "Of these, the runs added for the analysis of the Fermi level (methods run: r²SCAN) used 6.7 vCPU-minutes.", "A calculation may also rest on runs that weren't added for it."]}}